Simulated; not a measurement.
{"formula": "Na3PS4", "space_group": "P-42_1c", "property": "the optical frequencies, with the atoms that move in each", "method": {"name": "lattice dynamics at Γ, starting from the crystal as relaxed in optB86b-vdW", "program": "VASP 6.6.1", "run_in": "optB86b-vdW", "as_run": ["VASP calculated the vibrations at Γ from displacements in optB86b-vdW, for the relaxed crystal."], "in_general": "The harmonic frequencies at the zone centre of the primitive cell are calculated in the ground state's own method and magnetic order, for a metal or an insulator. They leave out the longitudinal shift, anharmonicity and the rest of the zone, so they can't show that a crystal is stable. Against 15 or more crystals' measurements, r²SCAN's and HSE06's highest frequency was typically 2 or 3% off, more if soft. Our DFT code gives the force constants, or VASP the forces on displaced atoms, from which our own scripts take them. The scripts impose the crystal's symmetry and the acoustic sum rule, and find the modes."}, "notes": ["VASP calculated the vibrations at Γ from displacements in optB86b-vdW, for the relaxed crystal."], "values": {"lowest_optical_vibration_at_Γ_in_cm⁻¹": 31, "highest_vibration_at_Γ_without_the_longitudinal_shift_in_cm⁻¹": 537}, "structure": {"cell": {"a": 6.909, "c": 7.041}, "sites": [["Na", "2a", 0, 0, 0], ["Na", "4d", 0, 0.5, 0.0742], ["P", "2b", 0, 0, 0.5], ["S", "8e", 0.1544, 0.1921, 0.3318]], "relaxed_in": "optB86b-vdW", "starting_structure": "a measured one from the Crystallography Open Database"}, "notes_on_the_results": {"notes": ["Optical vibrations at Γ in cm⁻¹, each with the element that has the largest share of its kinetic energy: 31 (×2, 66% Na), 72 (83% Na), 82 (×2, 64% Na), 98 (83% Na), 99 (57% S), 100 (×2, 48% S), 114 (×2, 58% S), 120 (57% S), 138 (×2, 64% S), 149 (85% S), 158 (×2, 87% Na), 158 (89% Na), 167 (×2, 71% Na), 180 (80% Na), 181 (55% Na), 186 (80% Na), 199 (×2, 72% Na), 204 (×2, 76% Na), 206 (98% S), 207 (98% S), 220 (98% S), 222 (99% S), 261 (88% S), 262 (82% S), 273 (×2, 86% S), 274 (×2, 79% S), 388 (100% S), 389 (100% S), 503 (62% P), 504 (×2, 63% P), 535 (65% P), 537 (×2, 66% P). In a polar crystal these are the transverse frequencies.", "Each element's frequency in cm⁻¹, if one of its atoms moved in every primitive cell, all in step, with the other atoms held, as a root mean square over sites and directions: Na 150, P 430 and S 257. The root mean square of all the frequencies at Γ, with the three acoustic ones as zero, is 254 cm⁻¹."]}, "run_times": {"this_calculation": ["VASP, optB86b-vdW forces in one displaced cell for Γ phonons, 13 runs (16 atoms, 48 k-points): 1.8 to 2.9 min each on 16 vCPUs, summing to 31 min."]}}